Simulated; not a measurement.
{"formula": "TiSbS4", "space_group": "C2/m", "property": "one free layer's structure and bands, and the energy to peel it off the crystal", "method": {"name": "r²SCAN+rVV10", "program": "dft", "known_error": "In our tests its exfoliation energies lay within the wide scatter of measurements for three crystals and 35% under the one measurement for a fourth, and of gapless layers only graphene has been compared, whose work function it put 0.3 eV too low."}, "notes": ["The layer's values leave out spin–orbit coupling.", "The shortest contact between the crystal's layers is S–S.", "The layer was relaxed with about 14 Å of vacuum between its images, keeping its symmetry, and wasn't tested for distortions or unstable vibrations. Its cell is converged to about 0.3% by its stress, with any steps made between relaxations in fixed cells.", "The space group and the ground state are the bulk crystal's, as are the sizes of the errors in the later notes, though their warnings about the method hold for the layer too."], "structure": {"free_layer": {"layer_group_in_its_standard_setting": "p2/m11", "cell": {"a": 3.557, "b": 6.284, "gamma": 90.0}, "columns": ["element", "x", "y", "height_Å"], "atoms": [["Ti", 0.0, 0.0, 0.0], ["Sb", 0.5, 0.5, 0.0], ["S", 0.0, 0.688, -1.448], ["S", 0.5, 0.1578, -1.385], ["S", 0.5, 0.8422, 1.385], ["S", 0.0, 0.312, 1.448]], "relaxed_in": "r²SCAN+rVV10"}, "bulk_crystal": {"cell": {"a": 13.272, "b": 3.556, "c": 6.297, "beta": 118.79}, "sites": [["Ti", "2a", 0, 0, 0], ["Sb", "2d", 0, 0.5, 0.5], ["S", "4i", 0.1244, 0, 0.4383], ["S", "4i", 0.381, 0, 0.0369]], "relaxed_in": "r²SCAN+rVV10", "starting_structure": "a calculated one from the Alexandria database"}}, "values": {"exfoliation_energy_meV_per_Å2": 17.7, "exfoliation_energy_meV_per_atom": 66, "layer_band_gap_eV": 0.0, "layer_states_at_fermi_level_per_eV_per_atom": 0.4, "layer_work_function_eV": 5.93, "layer_magnetic_order": "none", "layer_thickness_between_outermost_nuclei_Å": 2.9, "layer_strain_when_freed_percent": {"least": -0.2, "greatest": 0.0}, "layer_spacing_in_the_crystal_Å": 5.82, "shortest_contact_between_layers_Å": 3.52}, "ground_state": {"method": "r²SCAN+rVV10", "program": "dft", "energy_above_hull_meV_per_atom": 54, "magnetic_order": "none"}, "run_times": {"this_property": ["r²SCAN+rVV10 single point, 11 runs (6 atoms): from 12 s (144 k-points, spin-polarised, cell with vacuum) to 23 s (1,728 k-points) on 16 vCPUs (AMD EPYC), summing to 3.5 min.", "r²SCAN+rVV10 single point, 2 runs (6 atoms, 144 k-points, cell with vacuum): 17 s each on 4 vCPUs (AMD EPYC).", "r²SCAN+rVV10 relaxation in a fixed cell, 4 runs (6 atoms, 144 k-points, cell with vacuum): from 8 s (3 steps) to 11 s (4 steps) on 16 vCPUs (AMD EPYC), summing to 39 s.", "r²SCAN+rVV10 single point with band energies (6 atoms, 144 k-points, bands at 168 k-points, cell with vacuum): 13 s on 16 vCPUs (Intel Xeon).", "Together these used 73 vCPU-minutes."]}}